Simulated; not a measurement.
{"formula": "Rb2ReBr2Cl4", "space_group": "I4/mmm", "property": "electric field gradients and quadrupole couplings", "method": {"name": "r²SCAN+rVV10", "program": "dft", "known_error": "In our tests on 74 crystals, none a known magnet or with a U, 83 quadrupole couplings lay typically 10% from the measured ones, but small ones can be far off, and in four salts with nearly degenerate d orbitals Fe's Mössbauer splittings were mostly 1.6 to 3 times too large."}, "notes": ["The gradients are for atoms at rest. Vzz is the tensor's principal value of largest size. A coupling is the size of eQVzz/h, for the isotope's tabulated quadrupole moment Q (Stone, IAEA, INDC(NDS)-0833, 2021). The gradients are calculated with harder PAW data than usual, which can change the gradients at elements other than Re by about a tenth.", "Spin–orbit coupling is left out, which can move the gradients at and beside Re. In our tests it moved some heavy elements' by next to nothing, and Bi's in Bi₂Se₃ by over half.", "The gradients are those of the magnetic state, whose order, uneven filling of the orbitals or slight distortion can give a site a gradient or an asymmetry that the structure's symmetry forbids. Where it makes a site's atoms differ, the largest is given. An NQR line leaves out the hyperfine field of that order, which would split it.", "The remaining notes are on the crystal's structure and ground state.", "Without a U, the gap in r²SCAN+rVV10 of a compound with moments on an open d shell can be several times too narrow.", "With spin–orbit coupling a gap in r²SCAN+rVV10 is usually too narrow, so it needn't be nearer the real one than the gap without.", "The magnetic orders were compared without spin–orbit coupling, which is strong on Re, and can change which is lowest.", "r²SCAN+rVV10 can choose the wrong magnetic order, or give one to a crystal that really has none."], "values": {"sites": {"Rb": {"Vzz_1e21_V_per_m2": 0.6, "asymmetry": 0.0, "isotope": "87Rb", "quadrupole_coupling_size_MHz": 1.93, "highest_NQR_line_MHz": 0.964}, "Re": {"Vzz_1e21_V_per_m2": 7.31, "asymmetry": 0.0, "Vzz_axis": "along c (towards a neighbouring Br)", "isotope": "187Re", "quadrupole_coupling_size_MHz": 343, "highest_NQR_line_MHz": 103}, "Br": {"Vzz_1e21_V_per_m2": 31.3, "asymmetry": 0.0, "isotope": "79Br", "quadrupole_coupling_size_MHz": 234, "highest_NQR_line_MHz": 117}, "Cl": {"Vzz_1e21_V_per_m2": 14.0, "asymmetry": 0.0, "isotope": "35Cl", "quadrupole_coupling_size_MHz": 27.6, "highest_NQR_line_MHz": 13.8}}}, "structure": {"cell": {"a": 7.136, "c": 10.05}, "sites": [["Rb", "4d", 0, 0.5, 0.25], ["Re", "2a", 0, 0, 0], ["Br", "4e", 0, 0, 0.2505], ["Cl", "8h", 0.2342, 0.2342, 0]], "relaxed_in": "r²SCAN+rVV10", "starting_structure": "a calculated one from the Alexandria database"}, "ground_state": {"method": "r²SCAN+rVV10", "program": "dft", "energy_above_hull_meV_per_atom": 4, "magnetic_order": "antiferromagnetic"}, "notes_on_the_results": {"notes": ["By Löwdin's projections, Re's d orbitals hold 5.34 electrons, and dxy + dx²−y² − (dxz + dyz)/2 − dz² is −0.05, with z along the axis of Vzz. These counts move charge from anions to cations, so they compare only between sites with like neighbours, and to about 0.03 electron. A positive imbalance makes Vzz more positive, but uneven p orbitals, which aren't counted, often outweigh it."]}, "run_times": {"this_property": ["r²SCAN+rVV10 single point with electric field gradients (18 atoms, 72 k-points, spin-polarised, 800 eV cutoff): 98 s on 16 vCPUs (Intel Xeon).", "r²SCAN+rVV10 single point (18 atoms, 72 k-points, spin-polarised): 31 s on 16 vCPUs (Intel Xeon).", "Together these used 34 vCPU-minutes."]}}